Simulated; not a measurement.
{"formula": "Ba6Y2Ga4O15", "space_group": "P2/c", "property": "effective masses", "method": {"name": "r²SCAN without spin–orbit coupling or phonons, as the bare bands' conductivity masses, averaged over each edge's carriers at 300 K", "program": "The DFT code and BoltzTraP2 26.3.1", "known_error": "We have no test on bands as narrow as its holes', whose masses depend strongly on the functional, and whose real carriers often hop as small polarons, while in our tests the electrons' masses of 12 semiconductors were 8% off HSE06's."}, "notes": ["A carrier's mass is the harmonic mean over directions.", "The distance to the next band is the least at one k-point, among the states within 0.1 eV of the edge.", "A density-of-states mass gives the effective density of states at 300 K, and can lie under the conductivity mass where a band isn't parabolic.", "The remaining notes are on the crystal's structure and ground state.", "The gap in r²SCAN is typically 20 to 30% too narrow, by our tests."], "caution": "Some of these results are doubtful; see the notes after them.", "structure": {"cell": {"a": 7.956, "b": 5.973, "c": 18.48, "beta": 91.27}, "sites": [["Ba", "2e", 0, 0.2212, 0.25], ["Ba", "2f", 0.5, 0.1719, 0.25], ["Ba", "4g", 0.0268, 0.2508, 0.5904], ["Ba", "4g", 0.5005, 0.2546, 0.9209], ["Y", "4g", 0.2466, 0.2482, 0.4103], ["Ga", "4g", 0.2296, 0.2737, 0.7665], ["Ga", "4g", 0.2452, 0.2454, 0.0582], ["O", "2e", 0, 0.6976, 0.25], ["O", "4g", 0.048, 0.2666, 0.1092], ["O", "4g", 0.2325, 0.014, 0.5029], ["O", "4g", 0.2322, 0.4824, 0.9917], ["O", "4g", 0.2478, 0.0507, 0.8368], ["O", "4g", 0.2771, 0.457, 0.3094], ["O", "4g", 0.3113, 0.1675, 0.6828], ["O", "4g", 0.4671, 0.2556, 0.0903]], "relaxed_in": "r²SCAN", "starting_structure": "a calculated one from the Materials Project"}, "values": {"electron_mass_mₑ": 0.5, "electron_masses_by_direction_mₑ": {"at 5° from the normal to the bc plane": 0.41, "along b": 0.53, "at 5° from c": 0.61}, "electron_density_of_states_mass_mₑ": 0.49, "effective_density_of_conduction_states_at_300_K_per_cm3": 8.7e+18, "conduction_bottom_at": "Γ", "distance_to_the_next_conduction_band_eV": 0.16, "hole_mass_mₑ": 13, "hole_masses_by_direction_mₑ": {"at 11° from the normal to the bc plane": 9.6, "at 11° from c": 14, "along b": 20}, "hole_density_of_states_mass_mₑ": 11, "effective_density_of_valence_states_at_300_K_per_cm3": 9e+20, "valence_top_at": "Γ", "distance_to_the_next_valence_band_eV": 0.0}, "ground_state": {"method": "r²SCAN", "program": "dft", "energy_above_hull_meV_per_atom": 0, "magnetic_order": "none"}, "notes_on_the_results": {"notes": ["A check of the slopes at some points suggests that the interpolation makes the holes about 14% too heavy."]}, "run_times": {"this_property": ["r²SCAN single point with band energies, 6 runs (54 atoms, 12 k-points): from 25 s (bands at 25 k-points) to 3.8 min (bands at 320 k-points) on 16 vCPUs (AMD EPYC), summing to 12 min.", "BoltzTraP2, band interpolation and Boltzmann transport (54 atoms, 26 bands, 395 irreducible k-points): 15 s on 4 vCPUs (AMD EPYC).", "Together these used 3.1 vCPU-hours."]}}